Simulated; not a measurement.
{"formula": "Ti2PtGa", "space_group": "P4/mmm", "property": "electric field gradients and quadrupole couplings", "method": {"name": "r²SCAN", "program": "dft", "known_error": "These runs use the DFT code's usual PAW data, as the ground state did."}, "notes": ["The gradients are for atoms at rest. Vzz is the tensor's principal value of largest size. A coupling is the size of eQVzz/h, for the isotope's tabulated quadrupole moment Q (Stone, IAEA, INDC(NDS)-0833, 2021).", "Spin–orbit coupling is left out, which can move the gradients at and beside Pt. In our tests it moved some heavy elements' by next to nothing, and Bi's in Bi₂Se₃ by over half.", "We haven't compared a gradient at Pt with measurement, so the known error doesn't cover it.", "The gradients are those of the magnetic state, whose order, uneven filling of the orbitals or slight distortion can give a site a gradient or an asymmetry that the structure's symmetry forbids. Where it makes a site's atoms differ, the largest is given. An NQR line leaves out the hyperfine field of that order, which would split it.", "The remaining notes are on the crystal's structure and ground state.", "r²SCAN can give a metal moments that are too large, or that the real one lacks, and can choose the wrong order."], "caution": "Some of these results are doubtful; see the notes after them.", "structure": {"cell": {"a": 3.957, "c": 3.966}, "sites": [["Ti", "2e", 0, 0.5, 0.5], ["Pt", "1a", 0, 0, 0], ["Ga", "1c", 0.5, 0.5, 0]], "relaxed_in": "r²SCAN", "starting_structure": "a calculated one from the Alexandria database"}, "values": {"sites": {"Ti": {"Vzz_1e21_V_per_m2": -2.85, "asymmetry": 0.0, "isotope": "49Ti", "quadrupole_coupling_size_MHz": 17.0, "highest_NQR_line_MHz": 3.65}, "Pt": {"Vzz_1e21_V_per_m2": -25.1, "asymmetry": 0.0, "Vzz_axis": "along c"}, "Ga": {"Vzz_1e21_V_per_m2": -6.09, "asymmetry": 0.0, "isotope": "69Ga", "quadrupole_coupling_size_MHz": 25.2, "highest_NQR_line_MHz": 12.6}}}, "ground_state": {"method": "r²SCAN", "program": "dft", "energy_above_hull_meV_per_atom": 10, "magnetic_order": "antiferromagnetic"}, "notes_on_the_results": {"notes": ["By Löwdin's projections in the DFT code, Pt's d orbitals hold 8.89 electrons, and dxy + dx²−y² − (dxz + dyz)/2 − dz² is +0.03, with z along the axis of Vzz. These counts move charge from anions to cations, so they compare only between sites with like neighbours, and to about 0.03 electron. A positive imbalance makes Vzz more positive, but uneven p orbitals, which aren't counted, often outweigh it.", "The gradient at Pt is what is left of large parts that cancel.", "At Ti and Ga, a coarser mesh of k-points may change the gradient by up to a quarter, or by 0.04 × 10²¹ V/m² where it is small."]}, "run_times": {"this_property": ["r²SCAN single point with electric field gradients (8 atoms, 3,150 k-points, spin-polarised): 41 s on 16 vCPUs (Intel Xeon).", "r²SCAN single point with electric field gradients on a coarser k-mesh as a check (8 atoms, 1,536 k-points, spin-polarised): 2.1 min on 4 vCPUs (Intel Xeon).", "r²SCAN single point (8 atoms, 1,728 k-points, spin-polarised): 28 s on 16 vCPUs (AMD EPYC).", "Together these used 27 vCPU-minutes."]}}